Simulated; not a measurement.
{"formula": "CdC2O4·3H2O", "space_group": "P-1", "property": "Bader charges", "method": {"name": "r²SCAN+rVV10, with Bader's analysis of the density", "program": "our DFT code", "known_error": "In our tests on over 100 crystals, our DFT code's and VASP's mean charges of an element differed by 0.01 e in the median, and by about 0.3 e at most, in perchlorates, where our DFT code's match a calculation with all the electrons."}, "notes": ["A Bader charge is not an oxidation state: in a salt it's usually smaller, and in an alloy it also counts how the atoms share the space.", "Our own script averages the atoms' charges, and gives any maximum of the density on a bond between two like atoms of a non-metal or metalloid to those atoms.", "The remaining notes are on the crystal's structure and ground state.", "The gap in r²SCAN+rVV10 is typically 20 to 30% too narrow, by our tests."], "values": {"mean_charges_e": {"Cd": 1.44, "H": 0.63, "C": 1.76, "O": -1.25}, "mean_basin_volumes_Å3": {"Cd": 14.3, "H": 1.9, "C": 4.7, "O": 16.3}}, "structure": {"cell": {"a": 5.98, "b": 6.501, "c": 8.352, "alpha": 74.54, "beta": 73.57, "gamma": 80.73}, "sites": [["Cd", "2i", 0.0497, 0.2978, 0.2049], ["H", "2i", 0.0379, 0.8887, 0.1444], ["H", "2i", 0.2404, 0.0094, 0.5678], ["H", "2i", 0.2815, 0.9023, 0.1683], ["H", "2i", 0.388, 0.7619, 0.4148], ["H", "2i", 0.3968, 0.8386, 0.6808], ["H", "2i", 0.3986, 0.3041, 0.7219], ["C", "2i", 0.0593, 0.3961, 0.5486], ["C", "2i", 0.4325, 0.584, 0.9414], ["O", "2i", 0.0875, 0.3937, 0.6928], ["O", "2i", 0.1183, 0.2424, 0.4771], ["O", "2i", 0.1581, 0.9867, 0.1135], ["O", "2i", 0.2214, 0.5566, 0.9622], ["O", "2i", 0.2867, 0.8552, 0.6087], ["O", "2i", 0.4318, 0.7231, 0.3035], ["O", "2i", 0.459, 0.2673, 0.164]], "relaxed_in": "r²SCAN+rVV10", "starting_structure": "a measured one from the Crystallography Open Database"}, "ground_state": {"method": "r²SCAN+rVV10", "program": "our DFT code", "energy_above_hull_meV_per_atom": 37, "magnetic_order": "none"}, "notes_on_the_results": {"notes": ["The remaining notes are on the crystal's structure and ground state.", "Its volume ends 5% smaller than in the measured structure from which it began. The calculation leaves out thermal and zero-point expansion.", "The crystal's relaxation began in space group P1 with 32 atoms in the primitive cell, and ended within 0.03 Å of the higher symmetry of space group P-1."]}, "run_times": {"this_property": ["Our DFT code, r²SCAN+rVV10 single point with Bader charges (32 atoms, 140 k-points): 26 s on 16 vCPUs (AMD EPYC)."]}}